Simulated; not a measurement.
{"formula": "Zr2SnC", "space_group": "P6_3/mmc", "property": "relaxed structure and ground state", "method": {"name": "optB86b-vdW", "program": "VASP 6.6.1", "in_general": "The crystal is relaxed with density functional theory in VASP, a plane-wave PAW code, using optB86b-vdW, a nonlocal van der Waals functional, with spin. DFT starts from a learned potential's guess (PET-MAD or PET-OMat) where that lies near the starting structure, and from the starting structure too where the guess goes far. A few collinear magnetic orders are tried wherever a moment survives, and the relaxation keeps the starting symmetry unless such an order lowers it. All this is at 0 K, for perfectly ordered crystals, without zero-point energy, spin–orbit coupling or a Hubbard U. VASP gives the energies, forces and stresses, and our own optimiser moves the atoms and the cell, with the stress corrected for the finite cutoff."}, "values": {"volume_Å3_per_atom": 17.87, "density_g_per_cm3": 7.28, "formation_energy_eV_per_atom": -0.877, "band_gap_eV": 0.0, "magnetic_order": "none"}, "structure": {"cell": {"a": 3.365, "c": 14.578}, "sites": [["Zr", "4f", "1/3", "2/3", 0.5855], ["Sn", "2c", "1/3", "2/3", 0.25], ["C", "2a", 0, 0, 0]], "relaxed_in": "optB86b-vdW", "starting_structure": "a calculated one from the Materials Project", "before_relaxation": {"space_group": "P6_3/mmc", "cell": {"a": 3.377, "c": 14.655}, "sites": [["Zr", "4f", "1/3", "2/3", 0.5849], ["Sn", "2c", "1/3", "2/3", 0.25], ["C", "2a", 0, 0, 0]]}}, "notes_on_the_results": {"notes": ["Relaxed Zr₂SnC: space group P6_3/mmc, 8 atoms in the primitive cell, 17.87 Å³ per atom, 7.28 g/cm³", "Neighbours: Zr has 3 C at 2.31 Å, 3 Sn at 3.09 Å and 9 Zr (3 at 3.16 and 6 at 3.36 Å). Sn has 6 Zr at 3.09 Å and 6 Sn at 3.36 Å [anticuboctahedron]. C has 6 Zr at 2.31 Å [CZr₆ octahedron, angles 86 to 94°].", "Formation energy: −0.877 eV per atom, from hcp Zr (space group P6_3/mmc), white Sn (space group I4_1/amd; optB86b-vdW puts this form 23 meV per atom lower than grey Sn) and graphite (space group P6_3/mmc).", "Magnetism: no moments. No lower state came from starting with parallel spins.", "Band gap (optB86b-vdW): none, so it is a metal. The density of states at the Fermi level, averaged over about 0.1 eV, is 0.41 per eV per atom."]}, "run_times": {"this_calculation": ["VASP, optB86b-vdW single point, 4 runs (8 atoms): from 36 s (300 k-points, light settings) to 82 s (432 k-points) on 16 vCPUs (AMD EPYC), summing to 4.0 min.", "The learned potential PET-OMat, finite-difference Hessian to precondition DFT's relaxation, 2 runs (8 atoms): 8 to 9 s each on 4 vCPUs (AMD EPYC).", "VASP, optB86b-vdW relaxation, 2 runs (8 atoms, 4 steps): 3.0 min (162 k-points) and 3.6 min (432 k-points) on 16 vCPUs (AMD EPYC).", "VASP, optB86b-vdW single point with band energies (8 atoms, 432 k-points, bands at 96 k-points): 2.5 min on 16 vCPUs (Intel Xeon).", "Together these used 3.5 vCPU-hours."]}}